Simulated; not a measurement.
{"formula": "La2YAu3", "space_group": "Cmmm", "property": "relaxed structure and formation energy", "method": {"name": "r²SCAN", "program": "our DFT code", "known_error": "On alloys and other crystals with few anions or none in our tests, it missed measured formation enthalpies by 0.05 eV per atom and volumes by 1.5% on average. Its competing phases and elements may have used any of our builds. Put on one zero, their energies agreed within 0.13 meV per atom in nine of ten, but about one magnetic run in fifty ended in another state."}, "notes": ["A learned potential took the relaxation's first steps, and DFT finished it. No distortion of lower symmetry was looked for, except any that an order of spins or orbitals brings, so the crystal may be unstable against one.", "The values with spin–orbit coupling rest on a further run, with no atom moved. All the others leave it out. In our tests on six compounds, our DFT code and VASP differed by 0.01 eV per atom on average in the coupling's effect on the formation energy.", "The hull is built from a list of measured and predicted phases of these elements, in the same method. Most of those were relaxed by a learned potential and then loosely by DFT, which in a few left the potential's cell as it was.", "In our tests the cohesive energies of 22 transition metals missed by 0.4 eV per atom on average, and a compound carries its elements' errors in proportion.", "The states at the Fermi level are averaged over about 0.1 eV.", "A label such as Au1 counts that element's sites, in the structure's order.", "The formation energy is relative to double hcp La, hcp Y (ferromagnetic in r²SCAN, unlike the real metal; the moments lower that metal by about 40 meV per Y atom) and fcc Au.", "Our list of phases has no other structure of this formula, so none was compared."], "values": {"formation_energy_eV_per_atom": -0.855, "energy_above_hull_meV_per_atom": 64, "cohesive_energy_eV_per_atom": 4.56, "band_gap_eV": 0.0, "states_at_fermi_level_per_eV_per_atom": 0.73, "unenhanced_sommerfeld_coefficient_mJ_per_K2_per_mol_of_atoms": 1.72, "density_g_per_cm3": 10.4, "volume_Å3_per_atom": 25.47, "magnetic_order": "none", "formation_energy_with_spin_orbit_eV_per_atom": -0.879, "band_gap_with_spin_orbit_eV": 0.0, "states_at_fermi_level_with_spin_orbit_per_eV_per_atom": 0.69, "dimensions_of_bonding": 3, "is_polar": false, "nearest_neighbours_Å": {"Y–Au": 3.03, "La–Au": 3.19}, "neighbours": {"La": "8 Au (4 at 3.19, 2 at 3.28 and 2 at 3.44 Å), 4 La (2 at 3.64 and 2 at 3.73 Å) and 2 Y at 3.73 Å", "Y": "8 Au (4 at 3.03 and 4 at 3.17 Å), 4 La at 3.73 Å and 2 Y at 3.73 Å", "Au1": "4 Y at 3.17 Å, 4 La at 3.28 Å and 4 Au at 3.51 Å", "Au2": "2 Y at 3.03 Å, 6 La (4 at 3.19 and 2 at 3.44 Å) and 2 Au at 3.51 Å"}, "lowest_mixture_of_other_formulas": [{"formula": "LaAu", "space_group": "Cmcm", "share_of_atoms": 0.667, "formation_energy_eV_per_atom": -0.9, "structure_is_from": "the Materials Project"}, {"formula": "YAu", "space_group": "Cmcm", "share_of_atoms": 0.333, "formation_energy_eV_per_atom": -0.957, "structure_is_from": "the Materials Project"}], "energy_above_that_mixture_meV_per_atom": 64}, "structure": {"cell": {"a": 5.135, "b": 15.968, "c": 3.728}, "sites": [["La", "4i", 0, 0.3309, 0], ["Y", "2a", 0, 0, 0], ["Au", "2c", 0.5, 0, 0.5], ["Au", "4j", 0, 0.1496, 0.5]], "relaxed_in": "r²SCAN", "before_relaxation": {"source": "a calculated one from the Alexandria database", "space_group": "Cmmm", "cell": {"a": 5.225, "b": 16.045, "c": 3.69}, "sites": [["La", "4i", 0, 0.3314, 0], ["Y", "2a", 0, 0, 0], ["Au", "2c", 0.5, 0, 0.5], ["Au", "4j", 0, 0.1533, 0.5]]}}, "notes_on_the_results": {"notes": ["No lower state came from starting with parallel or opposed spins."]}, "run_times": {"relaxation_and_ground_state": ["The learned potential PET-MAD, first guess at the structure, which DFT may not use (6 atoms): 12 s on 4 vCPUs (Intel Xeon).", "Our DFT code, r²SCAN single point, 11 runs: from 10 s (6 atoms, 240 k-points, light settings) to 47 s (12 atoms, 120 k-points, spin-polarised, light settings) on 4 vCPUs, summing to 4.2 min.", "Our DFT code, r²SCAN single point (12 atoms, 120 k-points, spin-polarised, light settings): 17 s on 16 vCPUs (AMD EPYC).", "Our DFT code, r²SCAN relaxation (6 atoms, 240 k-points, 5 steps): 22 s on 4 vCPUs (AMD EPYC).", "Our DFT code, r²SCAN relaxation (6 atoms, 560 k-points, 5 steps): 15 s on 16 vCPUs (AMD EPYC).", "Our DFT code, r²SCAN single point with band energies (6 atoms, 288 k-points, bands at 236 k-points): 8 s on 16 vCPUs (AMD EPYC).", "Our DFT code, r²SCAN single point with density of states (6 atoms, 140 k-points, 1,120-point k-mesh for the density of states): 18 s on 4 vCPUs (Intel Xeon).", "Our DFT code, r²SCAN+SOC single point with density of states (6 atoms, 140 k-points, 1,120-point k-mesh for the density of states): 26 s on 16 vCPUs (AMD EPYC).", "Together these used 38 vCPU-minutes."]}}